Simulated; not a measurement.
{"formula": "AgScSeS", "space_group": "R3m", "property": "Bader charges", "method": {"name": "r²SCAN, with Bader's analysis of the density", "program": "our DFT code", "known_error": "In our tests on over 100 crystals, our DFT code's and VASP's mean charges of an element differed by 0.01 e in the median, and by about 0.3 e at most, in perchlorates, where our DFT code's match a calculation with all the electrons."}, "notes": ["A Bader charge is not an oxidation state: in a salt it's usually smaller, and in an alloy it also counts how the atoms share the space.", "Our own script averages the atoms' charges, and gives any maximum of the density on a bond between two like atoms of a non-metal or metalloid to those atoms.", "The remaining notes are on the crystal's structure and ground state.", "r²SCAN puts Cu's and Ag's filled d levels too high, so such a compound's gap is typically 0.6 to 1.1 eV too narrow, and can close."], "values": {"mean_charges_e": {"Ag": 0.39, "Sc": 1.84, "Se": -1.05, "S": -1.18}, "mean_basin_volumes_Å3": {"Ag": 22.7, "Sc": 10.4, "Se": 27.6, "S": 28.7}}, "structure": {"cell": {"a": 3.856, "c": 20.85}, "sites": [["Ag", "3a", 0, 0, 0], ["Sc", "3a", 0, 0, 0.1557], ["Se", "3a", 0, 0, 0.4111], ["S", "3a", 0, 0, 0.8835]], "relaxed_in": "r²SCAN", "starting_structure": "a calculated one, made by putting other elements into a structure from the Materials Project or the Crystallography Open Database and relaxing it with the learned potential PET-OMat"}, "ground_state": {"method": "r²SCAN", "program": "our DFT code", "energy_above_hull_meV_per_atom": 16, "magnetic_order": "none"}, "run_times": {"this_property": ["Our DFT code, r²SCAN single point with Bader charges (4 atoms, 500 k-points): 9 s on 4 vCPUs (AMD EPYC)."]}}